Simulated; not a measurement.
{"formula": "FeRu2(CO)6Cl6·8H2O", "space_group": "P-1", "property": "magnetic ground state among collinear orders", "method": {"name": "r²SCAN+U+rVV10 (U = 2.5 eV on Fe)", "program": "dft", "known_error": "On oxides and halides with a U in our tests, it told rightly whether a magnet has a net moment or is an antiferromagnet in 158 of 184, missed measured ordered moments by 0.3 μB on average, and gave an order to 10 of 11 that really have none. Its competing phases and elements may have used any of our builds. Put on one zero, their energies agreed within 0.13 meV per atom in nine of ten, but about one magnetic run in fifty ended in another state."}, "notes": ["The moments are spins alone, and a site's is that within a sphere whose radius is about 0.4 of its atom's shortest bond.", "In our tests on oxides, the gap in r²SCAN with a U missed measured ones by 0.5 eV on average, and was about as often too wide as too narrow."], "caution": "Some of these results are doubtful; see the notes after them.", "structure": {"cell": {"a": 6.123, "b": 7.074, "c": 14.734, "alpha": 90.68, "beta": 99.04, "gamma": 115.61}, "sites": [["Fe", "1a", 0, 0, 0], ["Ru", "2i", 0.25, 0.3838, 0.6709], ["H", "2i", 0.046, 0.0345, 0.185], ["H", "2i", 0.0936, 0.5039, 0.1295], ["H", "2i", 0.236, 0.7475, 0.025], ["H", "2i", 0.283, 0.404, 0.0262], ["H", "2i", 0.3329, 0.8702, 0.939], ["H", "2i", 0.3127, 0.1696, 0.1682], ["H", "2i", 0.2726, 0.3528, 0.922], ["H", "2i", 0.3728, 0.6531, 0.1501], ["C", "2i", 0.0949, 0.7829, 0.3411], ["C", "2i", 0.2139, 0.5959, 0.6037], ["C", "2i", 0.2635, 0.2409, 0.5656], ["O", "2i", 0.1594, 0.0476, 0.1432], ["O", "2i", 0.1917, 0.7224, 0.5616], ["O", "2i", 0.2362, 0.5721, 0.0998], ["O", "2i", 0.2256, 0.8522, 0.9828], ["O", "2i", 0.2777, 0.2962, 0.9818], ["O", "2i", 0.2791, 0.1557, 0.5028], ["O", "2i", 0.2991, 0.8927, 0.351], ["Cl", "2i", 0.2728, 0.5747, 0.8145], ["Cl", "2i", 0.3015, 0.1138, 0.7621], ["Cl", "2i", 0.307, 0.4201, 0.3123]], "relaxed_in": "r²SCAN+U+rVV10 (U = 2.5 eV on Fe)", "starting_structure": "a measured one from the Crystallography Open Database"}, "values": {"magnetic_order": "ferromagnetic", "kind_of_order_is_decided_in_this_method": false, "net_moment_μB_per_formula_unit": 4.0, "magnetisation_T": 0.082, "site_moments_μB": {"Fe": 3.51}, "list_of_orders": [{"order": "spins opposed in none of the Fe–Fe pairs at 6.12 Å, all at 7.08 Å and none at 14.73 Å", "energy_meV_per_magnetic_atom": -0.2}, {"order": "spins opposed in none of the Fe–Fe pairs at 6.12 Å, all at 7.08 Å and all at 14.73 Å", "energy_meV_per_magnetic_atom": -0.2}, {"order": "spins opposed in all of the Fe–Fe pairs at 6.12 Å, half at 7.08 Å and none at 14.73 Å", "energy_meV_per_magnetic_atom": -0.2}, {"order": "spins opposed in all of the Fe–Fe pairs at 6.12 Å, half at 7.08 Å and all at 14.73 Å", "energy_meV_per_magnetic_atom": -0.2}, {"order": "parallel spins", "energy_meV_per_magnetic_atom": 0}]}, "ground_state": {"method": "r²SCAN+U+rVV10", "program": "dft", "energy_above_hull_meV_per_atom": 20}, "notes_on_the_results": {"notes": ["By their coarse meshes of k-points, the list's energies can be several meV off.", "The lowest orders that were compared lie within 1 meV per magnetic atom of each other, so in this method the crystal would order only below about 10 K, if at all, unless other pairs of spins couple more strongly.", "The magnetic order is undecided, since the lowest states are too close to rank with confidence. One of them has opposed spins and no net moment, and the values are for another.", "No state is clearly lower than this one, of those found from nine collinear starts. The list's distances and energies, per Fe, are from rougher runs with fewer k-points, on the structure relaxed from parallel spins. With the full k-points, and relaxed only where that promised a gain, the best other state lies 0.2 meV per Fe lower. That is so slight that parallel spins are shown by convention. The list leaves out further states, from 0.0 up.", "The electrons with a U may settle in several states, and this is the lowest that a search found in this cell."]}}